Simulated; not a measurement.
{"formula": "V3Sn", "space_group": "Cmcm", "property": "electric field gradients and quadrupole couplings", "method": {"name": "r²SCAN", "program": "dft", "known_error": "In our tests on 74 crystals, none a known magnet or with a U, 83 quadrupole couplings lay typically 10% from the measured ones, but small ones can be far off, and in four salts with nearly degenerate d orbitals Fe's Mössbauer splittings were mostly 1.6 to 3 times too large."}, "notes": ["The gradients are for atoms at rest. Vzz is the tensor's principal value of largest size. A coupling is the size of eQVzz/h, for the isotope's tabulated quadrupole moment Q (Stone, IAEA, INDC(NDS)-0833, 2021). A site's number counts its element's sites in the structure's order.", "Spin–orbit coupling is left out, which can move the gradients at and beside Sn. In our tests it moved some heavy elements' by next to nothing, and Bi's in Bi₂Se₃ by over half.", "The gradients are those of the magnetic state, whose order, uneven filling of the orbitals or slight distortion can give a site a gradient or an asymmetry that the structure's symmetry forbids. Where it makes a site's atoms differ, the largest is given. An NQR line leaves out the hyperfine field of that order, which would split it.", "The remaining notes are on the crystal's structure and ground state.", "A real form can lie above another if it is made at high pressure or temperature. DFT can also misrank two forms, as r²SCAN puts rutile above anatase, and hcp Co above bcc.", "r²SCAN can give a metal moments that are too large, or that the real one lacks, and can choose the wrong order."], "caution": "Some of these results are doubtful; see the notes after them.", "values": {"sites": {"V1": {"Vzz_1e21_V_per_m2": -1.47, "asymmetry": 0.42, "Vzz_axis": "along c", "isotope": "51V", "quadrupole_coupling_size_MHz": 1.85, "highest_NQR_line_MHz": 0.39}, "V2": {"Vzz_1e21_V_per_m2": 3.6, "asymmetry": 0.02, "Vzz_axis": "towards a neighbouring Sn", "isotope": "51V", "quadrupole_coupling_size_MHz": 4.52, "highest_NQR_line_MHz": 0.969}, "Sn": {"Vzz_1e21_V_per_m2": -2.5, "asymmetry": 0.51}}}, "structure": {"cell": {"a": 5.894, "b": 9.433, "c": 4.455}, "sites": [["V", "4c", 0, 0.128, 0.25], ["V", "8g", 0.2377, 0.9139, 0.25], ["Sn", "4c", 0, 0.6633, 0.25]], "relaxed_in": "r²SCAN", "starting_structure": "a measured one from the Crystallography Open Database"}, "ground_state": {"method": "r²SCAN", "program": "dft", "energy_above_hull_meV_per_atom": 33, "magnetic_order": "antiferromagnetic"}, "notes_on_the_results": {"notes": ["By Löwdin's projections, V1's d orbitals hold 4.03 electrons, and dxy + dx²−y² − (dxz + dyz)/2 − dz² is −0.02, with z along the axis of Vzz; V2's d orbitals hold 4.01 electrons, and dxy + dx²−y² − (dxz + dyz)/2 − dz² is +0.12, with z along the axis of Vzz. These counts move charge from anions to cations, so they compare only between sites with like neighbours, and to about 0.03 electron. A positive imbalance makes Vzz more positive, but uneven p orbitals, which aren't counted, often outweigh it.", "At Sn, a coarser mesh of k-points may change the gradient by up to a quarter, or by 0.04 × 10²¹ V/m² where it is small.", "The remaining notes are on the crystal's structure and ground state.", "The crystal's relaxation began in space group P6_3/mmc with 8 atoms in the primitive cell, and didn't keep that symmetry.", "The crystal lies 33 meV per atom above another structure of this formula, a measured one (COD 1540204) in space group Pm-3n.", "Against the structure on which the magnetic orders were first compared, the lowest one's relaxation strains the crystal by up to 5.0% and shifts atoms by up to 0.22 Å."]}, "run_times": {"this_property": ["r²SCAN single point with electric field gradients, 2 runs (8 atoms, spin-polarised): 47 s (1,536 k-points) and 90 s (3,120 k-points) on 16 vCPUs (AMD EPYC).", "r²SCAN single point (8 atoms, 756 k-points, spin-polarised): 86 s on 16 vCPUs (AMD EPYC).", "Together these used 59 vCPU-minutes."]}}